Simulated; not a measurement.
{"series": "Binding of C₃H₄N₂, to give Cu(II) with n × pyrazole, at a net charge of +2", "what_changes": "the number of ligands, n", "about": "These values are gathered from the members' own records, and the series may have further members that aren't given here. A pair of members is compared in the methods that have both. The methods disagree on it if two put it in opposite orders, each by more than any stated margin, and it's otherwise too close to tell if one is within that margin. Signs are counted likewise. A percentage is null where the mean size is within the margin. Agreement between methods doesn't show that they're right.", "quantities": [{"quantity": "log₁₀ K of binding, with 12 outer waters", "methods_and_checks": ["Single points in def2-TZVPD and SMD water, with any CCSD(T) in a local approximation (DLPNO) and near its basis limit, on B3LYP-D4's structures and vibrations of the lowest forms that a learned potential proposed, at 25 °C. Any CCSD(T) has ωB97M-V's outer waters. All methods share their arrangements, which scatter by about 6 kJ/mol a solute, so small differences between members may be chance. Against 553 binding constants that were measured, or follow from measured constants, ωB97M-V's values with 12 outer waters were 2.5 powers of ten off on average (50% of their mean size), with a mean error of +1.8. The other methods' average misses were: PBE0-D3(BJ) 3.3, r²SCAN-D4 2.9, CCSD(T) 2.5 (on 131). Between like-charged cases that differ only in the ion or the ligand, the 2741 changes were off by 67% of their measured mean size, and 92% of the 1754 of a power of ten or more had the right sign. Within one oxidation state, the 2708 changes were off by 67% of their measured mean size, and 92% of the 1736 of a power of ten or more had the right sign. The check of ωB97M-V, whose marks were 2 powers of ten, 50% and 85%, was missed."], "members": [{"member": "n = 1", "note": "[Cu(H₂O)₆]²⁺ + C₃H₄N₂ ⇌ [Cu(C₃H₄N₂)(H₂O)₅]²⁺ + H₂O.", "ωB97M-V": 4.4, "PBE0-D3(BJ)": 4.4, "r²SCAN-D4": 4.5}, {"member": "n = 2", "note": "[Cu(C₃H₄N₂)(H₂O)₅]²⁺ + C₃H₄N₂ ⇌ [Cu(C₃H₄N₂)₂(H₂O)₄]²⁺ + H₂O.", "ωB97M-V": 4.9, "PBE0-D3(BJ)": 5.0, "r²SCAN-D4": 4.0}], "agreement": {"margin": 0.5, "all methods": {"on_each_member's_sign": {"agree": 2, "disagree": 0}, "on_each_pair's_order": {"agree": 0, "disagree": 0, "too_close_to_tell": 1}}, "PBE0-D3(BJ) against ωB97M-V": {"on_each_member's_sign": {"agree": 2, "disagree": 0}, "on_each_pair's_order": {"agree": 0, "disagree": 0, "too_close_to_tell": 1}, "mean_difference": 0.05, "mean_absolute_difference_as_percent_of_the_mean_size": 1.1, "mean_absolute_difference_in_changes_between_members_as_percent_of_their_mean_size": null}, "r²SCAN-D4 against ωB97M-V": {"on_each_member's_sign": {"agree": 2, "disagree": 0}, "on_each_pair's_order": {"agree": 0, "disagree": 0, "too_close_to_tell": 1}, "mean_difference": -0.4, "mean_absolute_difference_as_percent_of_the_mean_size": 10.8, "mean_absolute_difference_in_changes_between_members_as_percent_of_their_mean_size": null}}}, {"quantity": "log₁₀ K of binding, with no outer waters", "methods_and_checks": ["Single points in def2-TZVPD and SMD water, with any CCSD(T) in a local approximation (DLPNO) and near its basis limit, on B3LYP-D4's structures and vibrations of the lowest forms that a learned potential proposed, at 25 °C. Each species' form was chosen by ωB97M-V, allowing for outer waters, and so needn't be its lowest without them, or in another method. Against 553 binding constants that were measured, or follow from measured constants, ωB97M-V's values with no outer waters were 9.3 powers of ten off on average (185% of their mean size), with a mean error of +9.3. The other methods' average misses were: PBE0-D3(BJ) 10.0, r²SCAN-D4 10.1, LC-ωPBE-D3(BJ) 10.4, CCSD(T) 9.1 (on 188). Between like-charged cases that differ only in the ion or the ligand, the 2741 changes were off by 121% of their measured mean size, and 93% of the 1754 of a power of ten or more had the right sign. Within one oxidation state, the 2708 changes were off by 120% of their measured mean size, and 93% of the 1736 of a power of ten or more had the right sign. The check of ωB97M-V, whose marks were 2 powers of ten, 50% and 85%, was missed."], "members": [{"member": "n = 1", "note": "[Cu(H₂O)₆]²⁺ + C₃H₄N₂ ⇌ [Cu(C₃H₄N₂)(H₂O)₅]²⁺ + H₂O.", "ωB97M-V": 4.2, "PBE0-D3(BJ)": 4.9, "r²SCAN-D4": 4.7, "LC-ωPBE-D3(BJ)": 5.8}, {"member": "n = 2", "note": "[Cu(C₃H₄N₂)(H₂O)₅]²⁺ + C₃H₄N₂ ⇌ [Cu(C₃H₄N₂)₂(H₂O)₄]²⁺ + H₂O.", "ωB97M-V": 3.5, "PBE0-D3(BJ)": 4.1, "r²SCAN-D4": 3.7, "LC-ωPBE-D3(BJ)": 5.0}], "agreement": {"margin": 0.5, "all methods": {"on_each_member's_sign": {"agree": 2, "disagree": 0}, "on_each_pair's_order": {"agree": 1, "disagree": 0}}, "PBE0-D3(BJ) against ωB97M-V": {"on_each_member's_sign": {"agree": 2, "disagree": 0}, "on_each_pair's_order": {"agree": 1, "disagree": 0}, "mean_difference": 0.65, "mean_absolute_difference_as_percent_of_the_mean_size": 16.9, "mean_absolute_difference_in_changes_between_members_as_percent_of_their_mean_size": 14.3}, "r²SCAN-D4 against ωB97M-V": {"on_each_member's_sign": {"agree": 2, "disagree": 0}, "on_each_pair's_order": {"agree": 1, "disagree": 0}, "mean_difference": 0.35, "mean_absolute_difference_as_percent_of_the_mean_size": 9.1, "mean_absolute_difference_in_changes_between_members_as_percent_of_their_mean_size": 42.9}, "LC-ωPBE-D3(BJ) against ωB97M-V": {"on_each_member's_sign": {"agree": 2, "disagree": 0}, "on_each_pair's_order": {"agree": 1, "disagree": 0}, "mean_difference": 1.55, "mean_absolute_difference_as_percent_of_the_mean_size": 40.3, "mean_absolute_difference_in_changes_between_members_as_percent_of_their_mean_size": 14.3}}}, {"quantity": "the product's shortest bond from the centre to that ligand, in Å", "methods_and_checks": ["B3LYP-D4 in C-PCM water, with no outer waters. Each species' form was chosen by ωB97M-V, allowing for outer waters, and so needn't be its lowest without them, or in another method."], "members": [{"member": "n = 1", "note": "In [Cu(C₃H₄N₂)(H₂O)₅]²⁺.", "B3LYP-D4": 1.966}, {"member": "n = 2", "note": "In [Cu(C₃H₄N₂)₂(H₂O)₄]²⁺.", "B3LYP-D4": 1.989}]}]}